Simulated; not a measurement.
{"formula": "NaVSi2O6", "space_group": "C2/c", "property": "the elastic constants, and the bulk, shear and Young's moduli, in HSE06+D3", "method": {"name": "small strains in HSE06, starting from the crystal as relaxed in HSE06+D3", "program": "dft", "run_in": "HSE06+D3", "as_run": ["The DFT code strained the relaxed crystal in HSE06+D3. Its stresses aren't corrected for its coarse k-mesh, since we make no such correction for a magnetic insulator."], "in_general": "The crystal is relaxed in HSE06, with D3 dispersion if its ground state is in HSE06+D3 or has layers, chains or molecules, and strained slightly along each independent direction, in its magnetic order. Each cell's atoms are relaxed on a coarse k-mesh, and r²SCAN's change of stress on a fine one corrects for that, except in magnetic, correlated or nearly gapless insulators. The moduli are Hill's means at 0 K. The DFT code relaxes the crystal and each strained cell's atoms, and gives the stresses. Our own scripts combine them and fit the constants."}, "notes": ["The DFT code strained the relaxed crystal in HSE06+D3. Its stresses aren't corrected for its coarse k-mesh, since we make no such correction for a magnetic insulator."], "structure": {"cell": {"a": 9.577, "b": 8.632, "c": 5.257, "beta": 106.56}, "sites": [["Na", "4e", 0, 0.1975, 0.25], ["V", "4e", 0, 0.5935, 0.25], ["Si", "8f", 0.2083, 0.0917, 0.7593], ["O", "8f", 0.1155, 0.4177, 0.1464], ["O", "8f", 0.138, 0.2591, 0.6888], ["O", "8f", 0.1468, 0.0118, 0.988]], "relaxed_in": "HSE06+D3", "starting_structure": "a measured one from the Crystallography Open Database"}, "values": {"bulk_modulus_in_HSE06+D3_in_GPa": 129, "shear_modulus_in_HSE06+D3_in_GPa": 77, "Young's_modulus_in_HSE06+D3_in_GPa": 192}, "notes_on_the_results": {"notes": ["Elastic constants in GPa (atoms relaxed under strains of about 1%, x along a and y in the plane of a and b): C₁₁ = 239, C₁₂ = 97.4, C₁₃ = 58.3, C₂₂ = 215, C₂₃ = 64.4, C₃₃ = 295, C₄₄ = 70.4, C₅₅ = 53.1, C₆₆ = 102, C₁₅ = 15.0, C₂₅ = 17.1, C₃₅ = 18.1, C₄₆ = −5.5.", "A polycrystal, by Hill's mean: bulk modulus 129 GPa, shear modulus 76.7 GPa, Young's modulus 192 GPa, Poisson's ratio 0.25."]}, "run_times": {"this_calculation": ["HSE06+D3 relaxation in a fixed cell for the elastic constants, 9 runs (20 atoms, 30 k-points, spin-polarised): from 73 s to 2.3 min (both of those: 6 steps) on 16 vCPUs, summing to 15 min."]}}